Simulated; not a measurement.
{"series": "Ir through openings in monolayer 1H-MoTe₂", "what_changes": "the opening", "about": "These values are gathered from the members' own records, and the series may have further members that aren't given here. A pair of members is compared in the methods that have both. The methods disagree on it if two put it in opposite orders, each by more than any stated margin, and it's otherwise too close to tell if one is within that margin. Signs are counted likewise. A percentage is null where the mean size is within the margin. Agreement between methods doesn't show that they're right.", "quantities": [{"quantity": "the barrier for one neutral atom to pass through, from where it lands on the upper face (0 where it falls into the opening; a low one can hide a deep trap, as it leaves out the energy to get away), in eV"}, {"quantity": "the atom's binding energy in the deepest minimum that was found at the opening with the sheet's atoms in their places, from the free atom (positive where it binds), in eV", "methods_and_checks": ["Plane-wave PAW DFT in our DFT code, on a neutral, free-standing sheet. r²SCAN+rVV10 (in TaS₂ and NbS₂, rev-vdW-DF2) relaxed the minima and paths, which the learned potential PET-MAD-S 1.6 proposed, and the other functionals are single points at its structures. The barriers are unchecked, as we found no measured one for a metal's passage through a known opening. Against related measurements, mostly on supported sheets or bulk crystals, r²SCAN+rVV10 missed two of our marks. Taking a top under the free atom's energy plus 0.3 eV as passable, it gave 4 of 5 reported outcomes (3 of them inferred with DFT's help), but not the only one that was blocked, Au at bilayer silica. For K on graphene it gave a binding 46% (0.46 eV) stronger, and a height just over 7% lower, than those on graphite, against marks of 25% and 7%. It met our marks on 6 bond lengths in graphene's holes (1.2% off on average; 4 are EXAFS fits of N-doped carbon powders) and on adatoms' sites and magnetism (5 of 6 right, but not Co's site). The search can miss a lower path or minimum. A second one, with other random starts and twice the effort, moved 5 of 58 random cases' barriers by over 0.1 eV: one down by 0.4 eV (53%), and four up by 8 to 14%. Another learned potential led DFT to a barrier over 0.1 eV lower in 2 of 27 (by 4 to 5%), and to such a deeper minimum in 1 of 28 (by 7% of its binding). Cells about twice as large moved 10 barriers by 0.05 eV on average (1.5% of their mean, but 45% of the smallest), and their binding energies by up to 7%, though the cases that depend most on the k-mesh weren't among them. In 4 cases VASP, on the same structures, differed by up to 0.02 eV in the barrier (at most 8%) and up to 0.13 eV in the binding energy (29% of that one)."], "members": [{"member": "O in place of one Te of the upper face", "note": "The finer k-mesh moved r²SCAN+rVV10's barrier from 0.65 to 0.55 eV, so it probably depends on the cell's size too.", "r²SCAN+rVV10": 5.03, "HSE06+rVV10": 5.17, "rev-vdW-DF2": 5.09, "RPBE": 3.88}, {"member": "no defect", "note": "In its deepest minimum the guest has opened a bond of the sheet, and pushed one Mo 1.6 Å from its site. That minimum still counts, as each atom keeps at least half of its bonds.", "r²SCAN+rVV10": 5.4, "HSE06+rVV10": 5.77, "rev-vdW-DF2": 5.51, "RPBE": 4.19}, {"member": "one Mo vacancy", "r²SCAN+rVV10": 9.76, "HSE06+rVV10": 10.08, "rev-vdW-DF2": 9.76, "RPBE": 8.55}, {"member": "one Te vacancy in the upper face", "r²SCAN+rVV10": 6.66, "HSE06+rVV10": 6.57, "rev-vdW-DF2": 6.83, "RPBE": 5.61}, {"member": "two Te vacancies, one in each face and as close as they can be", "r²SCAN+rVV10": 6.9, "HSE06+rVV10": 6.88, "rev-vdW-DF2": 7.08, "RPBE": 5.83}], "agreement": {"margin": 0.1, "all methods": {"on_each_member's_sign": {"agree": 5, "disagree": 0}, "on_each_pair's_order": {"agree": 10, "disagree": 0}}, "HSE06+rVV10 against r²SCAN+rVV10": {"on_each_member's_sign": {"agree": 5, "disagree": 0}, "on_each_pair's_order": {"agree": 10, "disagree": 0}, "mean_difference": 0.144, "mean_absolute_difference_as_percent_of_the_mean_size": 2.8, "mean_absolute_difference_in_changes_between_members_as_percent_of_their_mean_size": 11.5}, "rev-vdW-DF2 against r²SCAN+rVV10": {"on_each_member's_sign": {"agree": 5, "disagree": 0}, "on_each_pair's_order": {"agree": 10, "disagree": 0}, "mean_difference": 0.104, "mean_absolute_difference_as_percent_of_the_mean_size": 1.5, "mean_absolute_difference_in_changes_between_members_as_percent_of_their_mean_size": 4.3}, "RPBE against r²SCAN+rVV10": {"on_each_member's_sign": {"agree": 5, "disagree": 0}, "on_each_pair's_order": {"agree": 10, "disagree": 0}, "mean_difference": -1.14, "mean_absolute_difference_as_percent_of_the_mean_size": 16.9, "mean_absolute_difference_in_changes_between_members_as_percent_of_their_mean_size": 4.2}}}]}